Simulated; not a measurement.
{"formula": "PtAu2Sb6", "space_group": "P-31m", "property": "orbital make-up of the electronic states", "method": {"name": "r²SCAN+rVV10, with Löwdin's projections of the states", "program": "our DFT code", "known_error": "In our tests on 61 crystals, our DFT code and VASP agreed within 0.05 eV on a centre and 1 point on a share nine times in ten, but another choice of orbitals often changes a share by 10 to 60% of itself, and typically moves a centre by 0.1 eV, or by 0.3 for an early metal's d and 0.7 for a metal's p."}, "notes": ["Our DFT code projects the states on free atoms' orbitals, made orthogonal by Löwdin's method, and our own script averages over energy, so counts and shares are approximate.", "A shell's centre is the mean energy of the middle 80% of its filled states, over all its element's atoms, and its marks are the means around their 10% and 90% points. Its count includes its share of the bonds, so a formally empty shell has one too.", "Energies are from the Fermi level, and states are counted down to −12 eV, or −17 for Sb 5s and Sb 5p. A shell may have gaps between its marks, so its centre is a mean and needn't be a level. Weight in a distant band can pull a mark far out, and the centre too.", "Densities of states are of both spins, and are converged to about 5%, except beside narrow peaks and in dips. Those at the Fermi level are averaged over about 0.1 eV, so beside a steep edge they take in its tail.", "The rest of the states lies in shells that aren't named, such as most elements' outer s, or in no orbital, as between the atoms. Most metals' empty p shells aren't projected on, so their neighbours' counts and shares take in part of that weight.", "These states are calculated without spin–orbit coupling, which would split Au 5d, Pt 5d and Sb 5p."], "structure": {"cell": {"a": 6.958, "c": 5.456}, "sites": [["Pt", "1a", 0, 0, 0], ["Au", "2d", "1/3", "2/3", 0.5], ["Sb", "6k", 0.3568, 0, 0.2047]], "relaxed_in": "r²SCAN+rVV10", "starting_structure": "a calculated one from the Alexandria database"}, "values": {"filled_shells": {"Pt 5d": {"electrons_per_atom": 9.0, "centre_eV": -3.95, "lower_mark_eV": -6.0, "upper_mark_eV": -2.2}, "Au 5d": {"electrons_per_atom": 9.5, "centre_eV": -5.62, "lower_mark_eV": -6.8, "upper_mark_eV": -4.1}, "Sb 5s": {"electrons_per_atom": 1.8, "centre_eV": -9.49, "lower_mark_eV": -11.8, "upper_mark_eV": -3.3}, "Sb 5p": {"electrons_per_atom": 3.3, "centre_eV": -3.57, "lower_mark_eV": -7.4, "upper_mark_eV": -0.8}}, "states_at_the_fermi_level_per_eV_per_atom": 0.39, "mean_states_per_eV_per_atom_in_ranges_from_the_fermi_level": {"−1.5 to 0 eV": 0.41, "−0.3 to 0 eV": 0.35, "0 to 0.3 eV": 0.43, "0 to 1.5 eV": 0.43}, "shares_at_the_fermi_level_percent": {"Sb 5p": 64, "Sb 5s": 12, "Au 5d": 8, "Pt 5d": 8, "the rest": 7}, "states_at_the_fermi_level_per_eV_per_atom_of_its_element": {"Pt 5d": 0.29, "Au 5d": 0.15, "Sb 5s": 0.069, "Sb 5p": 0.38}}, "ground_state": {"method": "r²SCAN+rVV10", "program": "our DFT code", "energy_above_hull_meV_per_atom": 112, "magnetic_order": "none"}, "notes_on_the_results": {"notes": ["Within 1.5 eV of the Fermi level the density of states, per eV and atom and averaged over about 0.1 eV, is highest (0.52) at +1.20 eV. Within 1.5 eV of the Fermi level it is lowest (0.29) at +0.45 eV."]}, "run_times": {"this_property": ["Our DFT code, r²SCAN+rVV10 single point with density of states (9 atoms, 252 k-points, 1,452-point k-mesh for the density of states): 24 s on 16 vCPUs (AMD EPYC)."]}}